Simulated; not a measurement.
{"formula": "HfOS", "space_group": "P2_13", "property": "lattice thermal conductivity", "of": {"temperature_K": 600}, "method": {"name": "the phonons' Boltzmann equation with three-phonon, four-phonon and isotope scattering, and wave-like tunnelling between branches, on forces from r²SCAN", "program": "The DFT code, phono3py 4.13 and FourPhonon 1.3, with our own scripts for the force constants", "known_error": "In our test of r²SCAN near 300 K on 44 crystals that are bonded in three dimensions, it lay typically 13% above single crystals' measured values and 50% above polycrystals', and one in ten was off by a factor of 2."}, "notes": ["The crystal is taken as perfectly ordered, and any mixing of its elements on one kind of site, as in a solid solution, would usually lower the conductivity, and greatly if their masses differ widely.", "The conductivity is a mean over directions, for the perfect lattice as it is at 0 K, whether or not that survives to this temperature.", "The force constants were fitted to the forces in 90 randomly displaced supercells, with Born charges found by perturbation theory with r²SCAN.", "The strongest bonds set the cubic forces' share, which says little of a loosely held atom.", "The carriers' medians are weighted by the heat that each mode carries, and that of the free path needn't be the product of the other two. These medians follow whichever modes still carry the heat, so more scattering can raise them.", "Branches are counted from the lowest at each wavevector.", "The phonons' mesh has 729 wavevectors, and a listed mode's share of the heat is that of all its equivalent wavevectors together. The modes nearest Γ also stand for the longer waves that the mesh misses, so their shares, and those of the lowest frequencies, depend on the mesh.", "Tunnelling between branches is in the conductivity, and is left out of the shares of the heat and of the medians.", "The grains' walls are taken to scatter every phonon.", "Wavevectors q are in the reciprocal axes of the conventional cell.", "The values leave out spin–orbit coupling.", "The remaining notes are on the crystal's structure and ground state.", "The gap in r²SCAN is typically 20 to 30% too narrow, by our tests.", "With spin–orbit coupling a gap in r²SCAN is usually too narrow, so it needn't be nearer the real one than the gap without."], "caution": "The crystal's structure or ground state is in some doubt; see the notes after the results.", "values": {"conductivity_W_per_m_K": 4.3, "isotopically_pure_conductivity_W_per_m_K": 4.3, "conductivity_in_100_nm_grains_W_per_m_K": 3.2, "frequency_below_which_heat_is_carried_in_100_nm_grains_cm-1": {"50%": 73, "90%": 171}, "percent_of_heat_by_the_lowest_three_branches_in_100_nm_grains": 64, "lattice_thermal_diffusivity_mm2_per_s": 1.7, "isochoric_heat_capacity_MJ_per_m3_K": 2.57, "heat_carriers": {"median_free_path_nm": 24, "median_speed_km_per_s": 2.4, "median_lifetime_ps": 8.4, "percent_of_heat_capacity_that_carries_half_the_heat": 1.3}, "frequency_below_which_heat_is_carried_cm-1": {"50%": 61, "90%": 156}, "percent_of_heat_by_frequency_cm-1": {"0 to 25": 5, "25 to 50": 34, "50 to 75": 25, "75 to 100": 11, "100 to 125": 5, "125 to 150": 9, "150 to 175": 4, "175 to 200": 1, "200 to 225": 0, "225 to 250": 2, "over 250": 5}, "percent_of_heat_by_branch": {"1": 25, "2": 22, "3": 25, "4": 3, "5": 2, "6": 2, "7 to 36": 21}, "modes_that_carry_the_most_heat": [{"branch": 3, "at": "q = (1/9, 0, 0)", "equivalent_wavevectors": 6, "frequency_cm-1": 34, "speed_km_per_s": 5.1, "lifetime_ps": 37, "percent_of_heat": 8.1}, {"branch": 3, "at": "q = (1/9, 1/9, 0)", "equivalent_wavevectors": 12, "frequency_cm-1": 49, "speed_km_per_s": 5.0, "lifetime_ps": 14, "percent_of_heat": 5.2}, {"branch": 1, "at": "q = (1/9, 1/9, 0)", "equivalent_wavevectors": 12, "frequency_cm-1": 25, "speed_km_per_s": 2.6, "lifetime_ps": 46, "percent_of_heat": 4.6}, {"branch": 1, "at": "q = (1/9, 0, 0)", "equivalent_wavevectors": 6, "frequency_cm-1": 18, "speed_km_per_s": 2.8, "lifetime_ps": 44, "percent_of_heat": 2.8}, {"branch": 2, "at": "q = (1/9, 1/9, 0)", "equivalent_wavevectors": 12, "frequency_cm-1": 26, "speed_km_per_s": 2.8, "lifetime_ps": 23, "percent_of_heat": 2.7}, {"branch": 2, "at": "q = (1/9, 0, 0)", "equivalent_wavevectors": 6, "frequency_cm-1": 19, "speed_km_per_s": 2.9, "lifetime_ps": 38, "percent_of_heat": 2.6}, {"branch": 3, "at": "q = (2/9, 1/9, 1/9)", "equivalent_wavevectors": 24, "frequency_cm-1": 80, "speed_km_per_s": 4.0, "lifetime_ps": 6.6, "percent_of_heat": 2.3}, {"branch": 2, "at": "q = (2/9, 1/9, 1/9)", "equivalent_wavevectors": 24, "frequency_cm-1": 44, "speed_km_per_s": 2.5, "lifetime_ps": 14, "percent_of_heat": 2.0}], "heat_capacity_weighted_anharmonic_linewidth_percent_of_frequency": 1.8, "cubic_forces_at_classical_thermal_displacements_percent_of_harmonic": 19, "four_phonon_percent_of_heat_carrying_phonons_scattering": 5, "tunnelling_percent_of_conductivity": 5}, "structure": {"cell": {"a": 5.681}, "sites": [["Hf", "4a", 0.32, 0.32, 0.32], ["O", "4a", 0.9048, 0.9048, 0.9048], ["S", "4a", 0.5812, 0.5812, 0.5812]], "relaxed_in": "r²SCAN", "starting_structure": "a calculated one from the Materials Project"}, "ground_state": {"method": "r²SCAN", "program": "dft", "energy_above_hull_meV_per_atom": 0, "magnetic_order": "none"}, "notes_on_the_results": {"notes": ["The conductivity would be 5% higher without four-phonon scattering, and unchanged in the relaxation-time approximation.", "Our own correction for the longest sound waves, which phono3py's mesh samples poorly, gives 11% of the conductivity.", "Tunnelling isn't calculated again for the mean values without four-phonon scattering, with one isotope of each element and in grains, but is held at 0.21 W/(m K).", "By the fitted force constants, the lowest optical mode at Γ is 107 cm⁻¹, with 96% of its kinetic energy on Hf; and the lowest mode of the waves that double the cell, at X, is 72 cm⁻¹, moving the atoms mostly across the wavevector, with 87% of its kinetic energy on Hf.", "A separate calculation of its harmonic spectrum, by frozen waves, found no imaginary mode at its own wavevectors.", "The remaining notes are on the crystal's structure and ground state.", "Learned potentials relaxed some other structures of this formula and put them higher, and DFT didn't calculate them, so one may still be lower."]}, "run_times": {"this_property": ["Drawing of randomly displaced supercells: 1 s on 4 vCPUs (AMD EPYC).", "r²SCAN single point, 48 runs: from 18 s (36 atoms, 6 k-points) to 44 s (60 atoms, 4 k-points) on 4 vCPUs (AMD EPYC), summing to 26 min.", "r²SCAN single point, 46 runs: from 9 s to 24 s (both of those: 48 atoms, 2×2×2 k-mesh) on 16 vCPUs (AMD EPYC), summing to 12 min.", "r²SCAN DFPT permittivity and Born charges with their ground state (12 atoms, 54 k-points, further k-points of its own for the field's response): 22 s on 4 vCPUs (AMD EPYC).", "phono3py and FourPhonon, phonon Boltzmann transport with three-phonon scattering and randomly sampled four-phonon processes, after a fit of force constants to given forces (12 atoms, 729 three-phonon q-points): 1.8 min on 16 vCPUs (AMD EPYC).", "Together these used 5.5 vCPU-hours."]}}